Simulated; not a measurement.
{"formula": "CuMn10N8", "space_group": "C2/m", "property": "orbital make-up of the electronic states", "method": {"name": "r²SCAN, with Löwdin's projections of the states", "program": "our DFT code", "known_error": "In our tests on 61 crystals, our DFT code and VASP agreed within 0.05 eV on a centre and 1 point on a share nine times in ten, but another choice of orbitals often changes a share by 10 to 60% of itself, and typically moves a centre by 0.1 eV, or by 0.3 for an early metal's d and 0.7 for a metal's p."}, "notes": ["Our DFT code projects the states on free atoms' orbitals, made orthogonal by Löwdin's method, and our own script averages over energy, so counts and shares are approximate.", "A shell's centre is the mean energy of the middle 80% of its filled states, over all its element's atoms, and its marks are the means around their 10% and 90% points. Its count includes its share of the bonds, so a formally empty shell has one too.", "What a shell has below the lowest energy that is counted, as in the 2s bands of N, O and F, is left out, so its count can be short.", "Energies are from the Fermi level, and states are counted down to −12 eV. A shell may have gaps between its marks, so its centre is a mean and needn't be a level. Weight in a distant band can pull a mark far out, and the centre too.", "Densities of states are of both spins, and are converged to about 5%, except beside narrow peaks and in dips. Those at the Fermi level are averaged over about 0.1 eV, so beside a steep edge they take in its tail.", "The rest of the states lies in shells that aren't named, such as most elements' outer s, or in no orbital, as between the atoms. Most metals' empty p shells aren't projected on, so their neighbours' counts and shares take in part of that weight.", "The remaining notes are on the crystal's structure and ground state.", "r²SCAN can give a metal moments that are too large, or that the real one lacks, and can choose the wrong order.", "r²SCAN's large moments on Mn made several metals' volumes over 5% too large in our tests."], "values": {"filled_shells": {"Cu 3d": {"electrons_per_atom": 9.6, "centre_eV": -3.16, "lower_mark_eV": -5.2, "upper_mark_eV": -1.8}, "Mn 3d": {"electrons_per_atom": 5.3, "centre_eV": -3.73, "lower_mark_eV": -6.4, "upper_mark_eV": -1.6}, "N 2p": {"electrons_per_atom": 4.4, "centre_eV": -5.32, "lower_mark_eV": -7.5, "upper_mark_eV": -1.9}}, "states_at_the_fermi_level_per_eV_per_atom": 0.24, "mean_states_per_eV_per_atom_in_ranges_from_the_fermi_level": {"−1.5 to 0 eV": 0.29, "−0.3 to 0 eV": 0.27, "0 to 0.3 eV": 0.31, "0 to 1.5 eV": 0.55}, "shares_at_the_fermi_level_percent": {"Mn 3d": 64, "N 2p": 22, "Cu 3d": 2, "the rest": 12}, "states_at_the_fermi_level_per_eV_per_atom_of_its_element": {"Cu 3d": 0.098, "Mn 3d": 0.29, "N 2p": 0.12}}, "structure": {"cell": {"a": 15.266, "b": 4.122, "c": 6.417, "beta": 103}, "sites": [["Cu", "2a", 0, 0, 0], ["Mn", "4i", 0.0897, 0, 0.4611], ["Mn", "4i", 0.181, 0, 0.9232], ["Mn", "4i", 0.2775, 0, 0.3655], ["Mn", "4i", 0.3605, 0, 0.8115], ["Mn", "4i", 0.4543, 0, 0.2643], ["N", "4i", 0.0479, 0, 0.7415], ["N", "4i", 0.1531, 0, 0.2185], ["N", "4i", 0.3172, 0, 0.0844], ["N", "4i", 0.4052, 0, 0.5438]], "relaxed_in": "r²SCAN", "starting_structure": "a calculated one from the Alexandria database"}, "ground_state": {"method": "r²SCAN", "program": "our DFT code", "energy_above_hull_meV_per_atom": 80, "magnetic_order": "antiferromagnetic"}, "notes_on_the_results": {"notes": ["Within 1.5 eV of the Fermi level the density of states, per eV and atom and averaged over about 0.1 eV, is highest (0.85) at the upper end of that range. Within 1.5 eV of the Fermi level it is lowest (0.22) at −0.55 eV."]}, "run_times": {"this_property": ["Our DFT code, r²SCAN single point with density of states (38 atoms, 243 k-points, 1,734-point k-mesh for the density of states, spin-polarised): 4.3 min on 16 vCPUs (AMD EPYC)."]}}